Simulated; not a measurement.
{"formula": "CsTl4Cl5", "space_group": "Immm", "property": "refractive index and optical absorption", "method": {"name": "r²SCAN+rVV10 by independent particles, moved to HSE06's gap, without excitons, local fields, phonons or spin–orbit coupling", "program": "dft", "known_error": "In our tests on 54 crystals with direct gaps over 1.2 eV, it missed the refractive index measured below the gap by 3% on average, while Abbe numbers were about a quarter too high, and absorption near the edge was often only half the measured."}, "notes": ["If p, d or f levels of Tl form a band edge, spin–orbit coupling mixes them, which can brighten a weak or forbidden transition, though not one that parity forbids.", "The onsets share the error of HSE06's gap. In our tests on ten halides of Tl or Pb, HSE06 without spin–orbit coupling missed the measured gap by 0.3 eV on average, either way.", "In our tests on five halides of Tl or Pb, HSE06's gap with the coupling was 0.4 to 1.0 eV narrower than the measured one.", "Coordinates of k are in the reciprocal axes of the conventional cell.", "The remaining notes are on the crystal's structure and ground state.", "Without spin–orbit coupling, the gap in r²SCAN+rVV10 of a halide of Tl or Pb is typically about 10% too narrow.", "With spin–orbit coupling a gap in r²SCAN+rVV10 is usually too narrow, so it needn't be nearer the real one than the gap without."], "caution": "Some of these results are doubtful; see the notes after them.", "values": {"refractive_index_at_long_wavelengths": 1.97, "electronic_permittivity": 3.88, "refractive_index_at_589_nm": 2.04, "refractive_index_at_589_nm_by_polarisation": {"along a": 2.05, "along b": 2.04, "along c": 2.04}, "birefringence_at_long_wavelengths": 0.01, "birefringence_at_589_nm": 0.009, "abbe_number": 18, "onset_of_direct_absorption_at_1_per_μm_eV": 3.63, "onset_above_band_gap_eV": 0.09, "onset_of_direct_absorption_at_10_per_μm_eV": 4.22, "direct_absorption_at_589_nm_per_μm": 0, "efficiency_of_an_ideal_solar_cell_0.5_μm_thick_by_direct_absorption_percent": 0.8}, "structure": {"cell": {"a": 4.563, "b": 6.488, "c": 22.883}, "sites": [["Cs", "2a", 0, 0, 0], ["Tl", "4i", 0, 0, 0.2056], ["Tl", "4i", 0, 0, 0.3988], ["Cl", "2d", 0.5, 0, 0.5], ["Cl", "4j", 0.5, 0, 0.1114], ["Cl", "4j", 0.5, 0, 0.305]], "relaxed_in": "r²SCAN+rVV10", "starting_structure": "a calculated one from the Alexandria database"}, "ground_state": {"method": "r²SCAN+rVV10", "program": "dft", "energy_above_hull_meV_per_atom": 46, "magnetic_order": "none"}, "notes_on_the_results": {"notes": ["Every transition is moved up by 0.54 eV, which makes the least direct gap 3.59 eV, as in HSE06. The band gap in HSE06 is 3.54 eV, and without phonons nothing is absorbed between the two.", "The transition across r²SCAN+rVV10's least direct gap, at a point near k = (0, 0.53, 0), is weak: its Kane energy 2|p|²/m is 0.99 eV, as a mean over polarisations (0.00 along a, 0.00 along b and 3.0 along c). The first transition at that point whose mean Kane energy is 1 eV or more lies 0.38 eV higher.", "The polarisations' onsets lie close together: their spread, from where one reaches 1 per μm to where all do, is 0.06 eV.", "Up to 11 eV, the mean ε₂, smoothed by 0.1 eV, has peaks of 6.9 at 6.5 eV and 4.0 at 8.0 eV.", "Spin–orbit coupling, which is left out, narrows the least direct gap by 0.23 eV, and may move the onsets by as much."]}, "run_times": {"this_property": ["HSE06 single point with band energies (10 atoms, 25 k-points, bands at 8 k-points): 43 s on 16 vCPUs (Intel Xeon).", "r²SCAN+rVV10 single point with independent-particle optics (10 atoms, 64 k-points, 107 bands, k·p interpolation between the k-points): 96 s on 4 vCPUs (Intel Xeon).", "r²SCAN+rVV10 single point with independent-particle optics (10 atoms, 64 k-points, 1 k-point for the optics, 24 empty bands): 25 s on 4 vCPUs (AMD EPYC).", "Together these used 20 vCPU-minutes."]}}